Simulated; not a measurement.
{"step": "cyclo[CH2CH2CH2CH2CH]* → cyclo[CH2CH2CH2CHCH]* + H*", "face": "δ-Ni₂Si(100)", "about": "Part of a network of reactions for the thermal atomic layer deposition of Ni2Si on itself. The slab was cut from the crystal at rev-vdW-DF2's lattice (a = 5.016, b = 3.715, c = 7.040 Å), and is 6.9 Å thick, with its lowest 44% of atoms held and Ni outermost. In rev-vdW-DF2 it had the lowest surface energy, by only 1 to 3%, of 57 endings of 9 low-index faces that aren't polar, each in its smallest cell, at chemical potentials midway between those of the film's equilibria with its two neighbouring solids. In rev-vdW-DF2's tests of this slab with Cl, CO and an adatom, a finer k-mesh than the energies' moved an energy of adsorption by up to 0.007 eV (0.5%), a wider cell (where the site was the same) by 0.009 eV (0.7%), and more held layers by 0.07 eV (5.0%), where the percentages are of those energies' mean size. The film is taken to be this form of the crystal, though it may grow in another, or be amorphous.", "method": "Plane-wave PAW DFT in our DFT code. rev-vdW-DF2 made the structures and vibrations, from starts that learned potentials proposed, and r²SCAN+rVV10, optB88-vdW and RPBE are single points on those structures. optB88-vdW is close kin to rev-vdW-DF2, so their agreement shows little, and RPBE has no dispersion, so it binds large fragments too weakly. A star marks what is adsorbed. Each fragment is alone in its cell on a clean face, where a film that grows is crowded and rough. Energies are electronic, with no zero-point energy unless they say so. The slab is Ni48Si24, with its lowest 32 atoms held, in a cell of 1.05 nm² by 25 Å, with a dipole correction. Its k-mesh is 2×2 shifted for structures and 3×3 for energies, which are extrapolated from a Gaussian smearing of 0.2 eV. Each energy had a search for lower electronic states. rev-vdW-DF2's also tested for a magnet, and the other methods have spin only where it found one. Wavenumbers are with the slab held still, so by the reduced mass the stretch of a bond to one of its atoms is too low, by up to about half where that atom is much the lighter. Reactants and products are each at their lowest found, and apart, from runs that aren't among those timed here. Atoms count as bonded within 1.22 times the sum of their covalent radii plus 0.1 Å, and hollows of different stacking aren't told apart.", "search": "The learned potential PET-MAD began 18 scans and 40 guesses with the bonds half made, and refined the lowest, which it also tried at 24 other places. Another learned potential climbed from 32 copies of the lowest tops. DFT tried 2 of the lowest paths, and a lower one may exist. Moves between sites and conformers are taken to be faster than the step. One calculator jumped between all these structures, which is the likely cause of any warning on its trajectory's energy.", "known_errors": ["Against 15 barriers of small molecules on Ru, Rh, Ir and NiAl, derived from measurements (three are those of functionals that match molecular beams, one of them RPBE), the mean absolute error was 0.41 eV (46% of the mean size) in rev-vdW-DF2, 0.50 (55%) in r²SCAN+rVV10, 0.35 (39%) in optB88-vdW and 0.16 (18%) in RPBE. On average rev-vdW-DF2 put the 7 from the gas 0.56 eV (77%) too low, the 5 splittings on the surface 0.29 eV (31%) too low and the 3 recombinations 0.28 eV (22%) too high. In rev-vdW-DF2, 29 differences between them of over 0.2 eV (0.87 on average) were 58% off, and 86% had the right sign. So rev-vdW-DF2 missed our pass mark (0.2 eV and 25%, with differences under 50% off and 85% right in sign). RPBE met it. Trends between faces are barely tested. No measured case had a halogen, a precursor or a large ligand, or was on Mo or a silicide.", "A random 162 steps were searched again on PET-MAD alone, about three times as hard and from another seed. In rev-vdW-DF2 its top was over 0.1 eV lower (about 14% of a typical barrier) in 24, and that much higher in 11. Only 10 of the lower ones were converged saddles that lead to the products, and those were at most 0.5 eV lower.", "As a test of the program alone, VASP made r²SCAN+rVV10 single points on the same structures for 1099 steps of smaller fragments without spin. Its barriers differed from our DFT code's by a mean 0.004 eV (0.6% of their mean size), and by at most 0.03."], "outcome": "The top is a saddle that was converged on DFT's forces, with a negative curvature along its mode. DFT relaxations from its two sides gave the structures before and after it. Those could stop at 0.05 eV/Å, so either may be a shelf and no true minimum.", "top_above_the_reactants_eV": {"rev-vdW-DF2": 0.06, "r²SCAN+rVV10": 0.07, "optB88-vdW": 0.1, "RPBE": 0.09, "range": "0.04 eV, of values near zero (0.04 eV without RPBE)"}, "reaction_energy_eV": {"rev-vdW-DF2": -0.32, "r²SCAN+rVV10": -0.29, "optB88-vdW": -0.33, "RPBE": -0.32, "range": "0.04 eV, 13% of their mean size (0.04 eV without RPBE)", "signs": "agree"}, "rates": {"about": "By transition-state theory, at kT/h over the highest in free energy of the top and the two sides, with no tunnelling, diffusion or count of equivalent paths. Where two fragments meet, a constant is per site, and is to be multiplied by both coverages. The adsorbate's atoms vibrate harmonically on a rigid slab, with imaginary modes and those under 50 cm⁻¹ raised to that, which understates the entropy of what is loosely bound.", "°C": [200, 300, 400], "forward": {"rev-vdW-DF2_zero_point_change_to_the_top_eV": -0.1, "rev-vdW-DF2_prefactor_over_the_top_at_300_°C_per_s": "6.8e+12", "log10_rate_constant_per_s": {"rev-vdW-DF2": [13.0, 13.1, 13.1], "r²SCAN+rVV10": [13.0, 13.1, 13.1], "optB88-vdW": [12.8, 12.9, 12.9], "RPBE": [12.9, 12.9, 13.0], "range": [0.2, 0.2, 0.2], "range_without_RPBE": [0.2, 0.2, 0.2]}}, "backward": {"rev-vdW-DF2_zero_point_change_to_the_top_eV": 0.0, "rev-vdW-DF2_prefactor_over_the_top_at_300_°C_per_s": "4.0e+12", "log10_rate_constant_per_s": {"rev-vdW-DF2": [8.3, 9.1, 9.7], "r²SCAN+rVV10": [8.6, 9.4, 9.9], "optB88-vdW": [8.0, 8.8, 9.4], "RPBE": [8.2, 9.0, 9.6], "range": [0.6, 0.6, 0.5], "range_without_RPBE": [0.6, 0.6, 0.5]}}}, "in_rev-vdW-DF2": {"apart": {"cyclo[CH2CH2CH2CH2CH]*": "C to 1 Ni (×2); H to 1 Ni", "cyclo[CH2CH2CH2CHCH]*": "C to 1 Ni (×2)", "H*": "H to 2 Ni"}, "along_the_path": {"before": {"eV_against_the_top_on_the_structures_mesh": -0.06, "parting_C3–H4_Å": 1.21, "bonded": "C to 1 Ni (×2); H to 1 Ni"}, "top": {"eV_against_the_top_on_the_structures_mesh": 0.0, "parting_C3–H4_Å": 1.45, "bonded": "C to 1 Ni (×2); H to 1 Ni"}, "after": {"eV_against_the_top_on_the_structures_mesh": -0.21, "parting_C3–H4_Å": 2.16, "bonded": "C to 1 Ni (×2); H to 2 Ni"}}, "at_the_top": {"bonds_to_the_slab_Å": {"C1–Ni(s)": [2.01], "C3–Ni(s)": [2.09], "H4–Ni(s)": [1.61]}, "own_bonds_Å": {"C1–C3": 1.46, "C3–C6": 1.53, "C6–C9": 1.54, "C1–C12": 1.52, "C9–C12": 1.53}, "bader_charge_e": -0.09, "bader_charges_e": {"C1": -0.14, "C3": -0.1, "C6": 0.05, "C9": 0.04, "C12": 0.04}, "work_function_eV": {"clean": 4.95, "with_it": 4.07}, "d_band_centre_of_the_bonded_atoms_when_clean_eV": -1.34, "largest_move_of_a_slab_atom_Å": 0.26, "wavenumbers_cm-1": "669i 60 75 97 178 227 257 354 504 566 647 735 809 830 884 893 916 920 1003 1014 1068 1083 1146 1155 1200 1215 1230 1262 1293 1327 1360 1419 1432 1569 2659 2901 2928 2966 2989 3011 3020 3059", "structure_Å": "C1 0.00 0.00 1.93; H2 -1.07 0.22 2.04; C3 0.97 1.06 2.18; H4 1.59 1.65 1.02; H5 0.60 2.03 2.54; C6 2.17 0.44 2.91; H7 3.14 0.85 2.60; H8 2.05 0.66 3.99; C9 2.04 -1.07 2.66; H10 2.57 -1.33 1.71; H11 2.50 -1.68 3.45; C12 0.54 -1.31 2.49; H13 0.30 -2.20 1.88; H14 0.07 -1.48 3.48; Ni(s) 0.66 0.67 0.15"}}, "run_times": ["a search for a fragment's poses with the learned potential PET-MAD (86 atoms): 568 s on 16 vCPUs (AMD EPYC).", "a search for a step's saddles with the learned potential PET-MAD (86 atoms): 476 s on 16 vCPUs (AMD EPYC).", "rev-vdW-DF2 search for a saddle and its ends in our DFT code, with the learned potential PET-MAD choosing the steps (86 atoms): 409 s on 16 vCPUs (AMD EPYC).", "rev-vdW-DF2 relaxation of a slab in our DFT code (72 atoms): 23 s on 16 vCPUs (AMD EPYC).", "rev-vdW-DF2 single point on a slab in our DFT code, with a search for lower electronic states, 3 runs (72 to 86 atoms): 17 to 218 s each on 16 vCPUs (AMD EPYC).", "r²SCAN+rVV10 single point on a slab in our DFT code, with a search for lower electronic states, 2 runs (72 to 86 atoms): 100 to 178 s each on 16 vCPUs (AMD EPYC).", "optB88-vdW single point on a slab in our DFT code, with a search for lower electronic states, 2 runs (72 to 86 atoms): 37 to 51 s each on 16 vCPUs (AMD EPYC).", "RPBE single point on a slab in our DFT code, with a search for lower electronic states, 2 runs (72 to 86 atoms): 30 to 50 s each on 16 vCPUs (AMD EPYC).", "searches for saddles and their ends with a learned potential, and not DFT (86 atoms): 23 s on one shared H100.", "rev-vdW-DF2 force constants of an adsorbate by finite differences in our DFT code, 3 runs (86 atoms): 369 to 493 s each on 16 vCPUs (AMD EPYC)."]}